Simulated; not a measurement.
{"formula": "LiCa2IO6", "space_group": "R-3", "property": "refractive index and optical absorption", "method": {"name": "r²SCAN by independent particles, moved to HSE06's gap, without excitons, local fields, phonons or spin–orbit coupling", "program": "dft", "known_error": "In our tests on 54 crystals with direct gaps over 1.2 eV, it missed the refractive index measured below the gap by 3% on average, while Abbe numbers were about a quarter too high, and absorption near the edge was often only half the measured."}, "notes": ["If p, d or f levels of I form a band edge, spin–orbit coupling mixes them, which can brighten a weak or forbidden transition, though not one that parity forbids.", "The remaining notes are on the crystal's structure and ground state.", "The gap in r²SCAN is typically 20 to 30% too narrow, by our tests."], "values": {"refractive_index_at_long_wavelengths": 1.83, "electronic_permittivity": 3.35, "refractive_index_at_589_nm": 1.86, "refractive_index_at_589_nm_by_polarisation": {"across c": 1.86, "along c": 1.85}, "birefringence_at_long_wavelengths": 0.011, "birefringence_at_589_nm": 0.011, "abbe_number": 49, "onset_of_direct_absorption_at_1_per_μm_eV": 5.45, "onset_above_band_gap_eV": 0.43, "onset_of_direct_absorption_at_10_per_μm_eV": 5.91, "direct_absorption_at_589_nm_per_μm": 0, "efficiency_of_an_ideal_solar_cell_0.5_μm_thick_by_direct_absorption_percent": 0.0}, "structure": {"cell": {"a": 5.529, "c": 13.173}, "sites": [["Li", "3a", 0, 0, 0], ["Ca", "6c", 0, 0, 0.2528], ["I", "3b", 0, 0, 0.5], ["O", "18f", 0.0259, 0.4353, 0.2483]], "relaxed_in": "r²SCAN", "starting_structure": "a calculated one from the Alexandria database"}, "ground_state": {"method": "r²SCAN", "program": "dft", "energy_above_hull_meV_per_atom": 22, "magnetic_order": "none"}, "notes_on_the_results": {"notes": ["Every transition is moved up by 1.16 eV, which makes the least direct gap 5.20 eV, as in HSE06. The band gap in HSE06 is 5.03 eV, and without phonons nothing is absorbed between the two.", "The transition across r²SCAN's least direct gap, at Γ, is forbidden or nearly so: its Kane energy 2|p|²/m is under 0.01 eV. The first transition at that point whose mean Kane energy is 1 eV or more lies 0.43 eV higher.", "The polarisations' onsets lie close together: their spread, from where one reaches 1 per μm to where all do, is 0.01 eV.", "Up to 12 eV, the mean ε₂, smoothed by 0.1 eV, has peaks of 1.9 at 6.6 eV and 6.9 at 11.2 eV.", "The onsets share the error of HSE06's gap. In our tests on crystals other than halides to which it gave 4 to 6 eV, HSE06 missed 14 measured band gaps by 0.4 eV on average, nearly always too narrow, and 28 edges of absorption by as much, either way.", "The remaining notes are on the crystal's structure and ground state.", "The crystal lies 22 meV per atom above another structure of this formula, one built by analogy with a form of NaCa₂IO₆, in space group P2_1/c."]}, "run_times": {"this_property": ["HSE06 single point with band energies (10 atoms, 50 k-points, bands at 2 k-points): 16 s on 16 vCPUs (Intel Xeon).", "r²SCAN single point with independent-particle optics (10 atoms, 5×5×5 k-mesh, 76 bands, k·p interpolation between the k-points): 30 s on 4 vCPUs (Intel Xeon).", "r²SCAN single point with independent-particle optics (10 atoms, 5×5×5 k-mesh, 1 k-point for the optics, 27 empty bands): 9 s on 4 vCPUs (Intel Xeon).", "Together these used 6.9 vCPU-minutes."]}}